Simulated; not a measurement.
{"series": "Capture at the (0/-1) level of defects on a site of S in zinc-blende ZnS", "what_changes": "the atom that is put in", "about": "These values are gathered from the members' own records, and the series may have further members that aren't given here. A pair of members is compared in the methods that have both. The methods disagree on it if two put it in opposite orders, each by more than any stated margin, and it's otherwise too close to tell if one is within that margin. Signs are counted likewise. A percentage is null where the mean size is within the margin. Agreement between methods doesn't show that they're right.", "quantities": [{"quantity": "the level above the valence band, in eV", "methods_and_checks": ["DFT, in supercells of 120 to 224 sites, with the screened hybrid HSE06, r²SCAN with 1/ε∞ of exact exchange (DD-r²SCAN), the middle-range hybrid HISS and plain r²SCAN. Each has its own band edges and its own curves, along the line between the two charges' minima. A small v is a vacancy. HSE06's levels passed their lab check, missing 55 measured ones, mostly in Si, Ge and GaN, by 0.13 eV on average (10% of the gap), while HISS's and r²SCAN's failed it. HSE06's differences within a host missed by 0.14 eV, nearly their own mean size, its only three in oxides were about 0.4 eV too shallow, and no gate oxide or silicon nitride was checked."], "members": [{"member": "v_S", "HSE06": 3.1, "DD-r²SCAN": 3.28, "HISS": 3.51, "r²SCAN": 2.47}, {"member": "N_S", "note": "Its own record has further notes. It's outside the gap in r²SCAN.", "HSE06": 0.26, "DD-r²SCAN": 0.57, "HISS": 0.67, "r²SCAN": -0.16}, {"member": "P_S", "HSE06": 0.83, "DD-r²SCAN": 1.07, "HISS": 1.1}]}, {"quantity": "the mean of the two charges' relaxation energies, in eV", "methods_and_checks": ["DFT, in supercells of 120 to 224 sites, with the screened hybrid HSE06, r²SCAN with 1/ε∞ of exact exchange (DD-r²SCAN), the middle-range hybrid HISS and plain r²SCAN. Each has its own band edges and its own curves, along the line between the two charges' minima. A small v is a vacancy. These missed their lab check: 20 in HSE06, mostly in GaN, were too large by 0.17 eV on average (53% of their mean), as an offset and not a factor, though changes within a host were good to 28%."], "members": [{"member": "v_S", "note": "HSE06's, DD-r²SCAN's, HISS's and r²SCAN's rest on an extended curve.", "HSE06": 0.77, "DD-r²SCAN": 0.86, "HISS": 0.88, "r²SCAN": 0.75}, {"member": "N_S", "note": "Its own record has further notes. HSE06's, DD-r²SCAN's, HISS's and r²SCAN's rest on an extended curve.", "HSE06": 1.16, "DD-r²SCAN": 1.27, "HISS": 1.42}, {"member": "P_S", "note": "r²SCAN's rests on an extended curve.", "DD-r²SCAN": 0.51, "r²SCAN": 0.27}]}, {"quantity": "the classical barrier to capturing an electron, in eV, where the level is in the gap and the curves give one under 2.5", "methods_and_checks": ["DFT, in supercells of 120 to 224 sites, with the screened hybrid HSE06, r²SCAN with 1/ε∞ of exact exchange (DD-r²SCAN), the middle-range hybrid HISS and plain r²SCAN. Each has its own band edges and its own curves, along the line between the two charges' minima. A small v is a vacancy. These missed their lab check: half of 16 in HSE06 were 0.12 to 2.3 eV where the measured activation energy is under 0.09, so a high one doesn't show that the real capture is slow."], "members": [{"member": "v_S", "note": "DD-r²SCAN's rests on an extended curve.", "HSE06": 0.09, "DD-r²SCAN": 0.01, "HISS": 0.07}, {"member": "N_S", "note": "Its own record has further notes."}, {"member": "P_S"}]}, {"quantity": "the classical barrier to capturing a hole, in eV, where the level is in the gap and the curves give one under 2.5", "methods_and_checks": ["DFT, in supercells of 120 to 224 sites, with the screened hybrid HSE06, r²SCAN with 1/ε∞ of exact exchange (DD-r²SCAN), the middle-range hybrid HISS and plain r²SCAN. Each has its own band edges and its own curves, along the line between the two charges' minima. A small v is a vacancy. These missed their lab check: half of 16 in HSE06 were 0.12 to 2.3 eV where the measured activation energy is under 0.09, so a high one doesn't show that the real capture is slow."], "members": [{"member": "v_S", "note": "HSE06's is over 2.5."}, {"member": "N_S", "note": "Its own record has further notes. HSE06's, DD-r²SCAN's and HISS's rest on an extended curve.", "HSE06": 0.04, "DD-r²SCAN": 0.0, "HISS": 0.01}, {"member": "P_S", "note": "HSE06's, DD-r²SCAN's, HISS's and r²SCAN's rest on an extended curve.", "r²SCAN": 0.06}]}]}